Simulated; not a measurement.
{"formula": "AgTeO3", "space_group": "P2_1/m", "property": "quasiparticle band gap", "method": {"name": "G₀W₀ from r²SCAN with the DFT code's correction for the incomplete basis, without phonons or spin–orbit coupling, but for the values that name the coupling", "program": "The DFT code, with the basis correction from", "known_error": "In our tests on 29 compounds of Ag, G₀W₀ from r²SCAN with the basis correction and the self-energy's diagonal alone missed 16 measured band gaps by 0.2 eV on average (by 7% in the median) and by 0.4 at worst, and was too wide in 4 and too narrow in 12. It lay from 0.27 eV below to 0.70 eV above the 13 measured optical gaps, which excitons can lower, and differed from them by 9% in the median. Spin–orbit coupling was included in those tests."}, "notes": ["For the gap with spin–orbit coupling, each band edge is moved as the coupling moves it in r²SCAN.", "Excitons absorb light below this gap: by some tens of meV in a covalent semiconductor, by up to several tenths of an eV in an oxide, and by 1 to 4 eV where molecular ions or separate groups, such as NO₂⁻ or VO₄³⁻, hold them.", "Coordinates of k are in the reciprocal axes of the conventional cell."], "values": {"band_gap_eV": 3.12, "gap_type": "indirect", "valence_top_at": "zone-boundary point k = (0.5, 0, 0)", "conduction_bottom_at": "Γ", "least_direct_gap_eV": 3.28, "least_direct_gap_at": "Γ", "numerical_error_eV": 0.25, "quasiparticle_weight_at_valence_top": 0.75, "quasiparticle_weight_at_conduction_bottom": 0.79, "gap_between_the_same_states_in_r²SCAN_eV": 1.72, "gap_between_the_same_states_with_bare_exchange_eV": 10.1, "band_gap_with_spin_orbit_eV": 3.09, "least_direct_gap_with_spin_orbit_eV": 3.25}, "structure": {"cell": {"a": 5.484, "b": 7.414, "c": 6.94, "beta": 101.42}, "sites": [["Ag", "2a", 0, 0, 0], ["Ag", "2e", 0.4301, 0.25, 0.1775], ["Te", "2c", 0, 0, 0.5], ["Te", "2e", 0.5171, 0.25, 0.6816], ["O", "2e", 0.6614, 0.25, 0.9448], ["O", "2e", 0.9021, 0.25, 0.4367], ["O", "4f", 0.2271, 0.0108, 0.3253], ["O", "4f", 0.2626, 0.0639, 0.7224]], "relaxed_in": "r²SCAN", "starting_structure": "a calculated one from the Materials Project"}, "ground_state": {"method": "r²SCAN", "program": "dft", "energy_above_hull_meV_per_atom": 0, "band_gap_eV": 1.72, "band_gap_with_spin_orbit_eV": 1.7, "magnetic_order": "none"}, "notes_on_the_results": {"notes": ["On 20 k-points, with the screening and the empty bands cut off at 100 eV, G₀W₀'s gap is an unconverged 2.89 eV between the final edge states. Extrapolating the mesh, from 12 and 20 points, changes that by −0.01 eV. The DFT code's own correction for the incomplete basis, taken from two further runs on that finer mesh, one without it and one with it and with the program's own choice of bands and screening cutoff, changes it by +0.23 eV. An edge lies between the mesh's points, where the correction is interpolated. The numerical error is about ±0.25 eV, mostly from the basis. The basis's share of that error isn't measured for this crystal, but is taken as 40% of the correction, and at least 0.25 eV.", "The compact d levels of Ag converge very slowly with the basis in GW, so where they form a band edge, the gap rests on the DFT code's correction for that basis, and may be off by a few tenths of an eV.", "As is usual, this G₀W₀ takes only the self-energy's diagonal, and linearises the quasiparticle equation. The weights Z are from the runs without the basis correction.", "The DFT code gives the quasiparticle levels and their correction for the basis, and our own scripts extrapolate them in k-points and interpolate them onto a denser mesh of k-points."]}, "run_times": {"this_property": ["G₀W₀@r²SCAN quasiparticle energies with their ground state (20 atoms, 12 k-points, 734 bands, 100 eV screening cutoff): 44 s on 4 vCPUs (AMD EPYC).", "G₀W₀@r²SCAN quasiparticle energies with their ground state (20 atoms, 20 k-points, 734 bands, 100 eV screening cutoff): 19 s on 16 vCPUs (AMD EPYC).", "r²SCAN single point with band energies, 2 runs (20 atoms, 36 k-points): 15 s (bands at 1 k-point) and 18 s (bands at 9 k-points) on 4 vCPUs (AMD EPYC).", "G₀W₀@r²SCAN quasiparticle energies without the basis correction, with their ground state (20 atoms, 20 k-points, 734 bands, 100 eV screening cutoff): 3.6 min on 4 vCPUs (Intel Xeon).", "G₀W₀@r²SCAN quasiparticle energies with the basis correction, with their ground state (20 atoms, 20 k-points, 486 bands, 101 eV screening cutoff): 4.1 min on 4 vCPUs (Intel Xeon).", "r²SCAN+SOC single point with band energies (20 atoms, 36 k-points, with a search for the band edges over many further k-points): 18 s on 16 vCPUs (AMD EPYC).", "Together these used 46 vCPU-minutes."]}}